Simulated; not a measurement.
{"formula": "Rb2CuFeCl6", "space_group": "Fm-3m", "property": "band gap", "method": {"name": "HSE06, without phonons or spin–orbit coupling", "program": "dft", "known_error": "In our tests on 44 magnetic insulators of 3d metals, HSE06 missed the measured gap, mostly an edge of absorption, by 0.7 eV on average, and was usually too wide."}, "notes": ["Whether the gap is direct is judged in the zone of the magnetic cell, which is twice as large as the crystal's primitive cell and folds its bands.", "HSE06 can hold up moments and open a false gap in a compound that is really a metal, as many with one d electron or a mixed valence are.", "The remaining notes are on the crystal's structure and ground state.", "r²SCAN binds monovalent Cu in halides too weakly against divalent Cu and the metal, by 0.3 to 0.5 eV for each Cu atom in our tests against measurement. So it makes the real CuCl, CuBr and CuI unstable, and halides with less Cu too stable.", "r²SCAN+U can choose the wrong magnetic order, or give one to a crystal that really has none."], "caution": "The crystal's structure or ground state is in some doubt; see the notes after the results.", "structure": {"cell": {"a": 9.869}, "sites": [["Rb", "8c", 0.25, 0.25, 0.25], ["Cu", "4a", 0, 0, 0], ["Fe", "4b", 0.5, 0.5, 0.5], ["Cl", "24e", 0.2533, 0, 0]], "relaxed_in": "r²SCAN+U (U = 2.5 eV on Fe)", "starting_structure": "a calculated one from the Open Quantum Materials Database"}, "values": {"band_gap_eV": 1.51, "gap_type": "indirect", "least_direct_gap_eV": 1.73, "sizes_of_the_largest_moments_within_atomic_spheres_μB": {"Fe": 4.05}}, "ground_state": {"method": "r²SCAN+U", "program": "dft", "energy_above_hull_meV_per_atom": 28, "band_gap_eV": 0.53, "magnetic_order": "antiferromagnetic"}, "notes_on_the_results": {"notes": ["The remaining notes are on the crystal's structure and ground state.", "In its magnetic order, a distortion strains the crystal by up to 2.1% and shifts atoms by up to 0.09 Å, which is averaged out in the structure that is given."]}, "run_times": {"this_property": ["HSE06 single point with band energies (20 atoms, 3×3×3 k-mesh, bands at 6 k-points, spin-polarised): 40 s on 16 vCPUs (Intel Xeon)."]}}